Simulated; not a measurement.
{"formula": "Mn3B", "space_group": "Cmcm", "property": "surface energy and work function", "of": {"face": "(0 1 0)", "termination": "Mn, with 2 Mn at 0.59 Å beneath it as cut"}, "method": {"name": "r²SCAN on a slab", "program": "dft", "known_error": "In our r²SCAN tests on four faces of Fe and Ni, work functions were 0.25 to 1.0 eV too low, and Fe's mean surface energy matched measurement; other magnets' are untested."}, "notes": ["The slab was started in the crystal's magnetic order, and no other was tried at the face.", "The surface stress is rough: in our test on one face of a metal, it went from 0.8 to 1.9 N/m with the mesh and the thickness.", "The moments are sizes, for each element's outermost atoms, however deep those lie. Each is within a sphere whose radius is about 0.4 of its atom's shortest bond, so a change in that bond at the face changes the value by that alone.", "The cut breaks 48.3 Mn–Mn (2.47 to 2.69 Å) and 9.7 Mn–B (2.54 Å) bonds per nm², for the two new faces together.", "The slab is bare and stoichiometric. A learned potential (PET-OMat) chose its cut and starting positions, from which r²SCAN relaxed it. A reconstruction may have been missed, and no other thickness was tried.", "The remaining notes are on the crystal's structure and ground state.", "r²SCAN can give a metal moments that are too large, or that the real one lacks, and can choose the wrong order."], "caution": "The crystal's structure or ground state is in some doubt; see the notes after the results.", "structure": {"cell": {"a": 2.998, "b": 8.318, "c": 6.904}, "sites": [["Mn", "4c", 0, 0.0691, 0.25], ["Mn", "8f", 0, 0.3597, 0.0588], ["B", "4c", 0, 0.7635, 0.25]], "relaxed_in": "r²SCAN", "starting_structure": "a calculated one from the Alexandria database", "slab": {"atoms": 48, "thickness_A": 12.5, "surface_cell": {"a": 6.0, "b": 6.9, "gamma": 90.0}}}, "values": {"surface_energy_J_per_m2": 1.93, "work_function_eV": 4.53, "tensile_surface_stress_averaged_over_directions_N_per_m": 0.2, "outer_atoms_move_out_from_slab_middle_A": {"Mn": 0.0}, "moment_within_spheres_of_topmost_atoms_μB": {"Mn": 3.52}, "their_moment_within_spheres_in_the_crystal_μB": {"Mn": 2.94}}, "ground_state": {"method": "r²SCAN", "program": "dft", "energy_above_hull_meV_per_atom": 18, "magnetic_order": "antiferromagnetic"}, "notes_on_the_results": {"notes": ["The remaining notes are on the crystal's structure and ground state.", "In its magnetic order, a distortion shifts atoms by up to 0.08 Å, which is averaged out in the structure that is given."]}, "run_times": {"this_property": ["The learned potential PET-OMat, first guess at the structure, which DFT may not use (16 atoms): 15 s on 4 vCPUs (AMD EPYC).", "The learned potential PET-OMat, screening and relaxations of candidate slabs, 4 runs: from 8 s (at most 116 atoms) to 3.6 min (at most 96 atoms, 12 faces) on 16 vCPUs, summing to 5.9 min.", "r²SCAN relaxation in a fixed cell, 4 runs (spin-polarised, cell with vacuum): from 66 s (48 atoms, 42 k-points, 6 steps) to 1.7 min (48 atoms, 35 k-points, 7 steps) on 16 vCPUs (AMD EPYC), summing to 6.0 min.", "r²SCAN single point, 7 runs (spin-polarised): from 35 s (16 atoms, 1,280 k-points) to 4.1 min (16 atoms, 1,330 k-points) on 16 vCPUs, summing to 11 min.", "Together these used 6.0 vCPU-hours.", "These runs were for 4 cuts of its faces together."]}}